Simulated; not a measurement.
{"formula": "DyPt2Ge2", "space_group": "P4/nmm", "property": "plasma frequency and Fermi velocity", "method": {"name": "r²SCAN", "program": "Our DFT code and BoltzTraP2 26.3.1", "known_error": "In our tests on 28 metals, its plasma frequencies missed the measured ones by 13% in the median and were mostly too high, most of all in the magnets Fe and FeSn, at 1.7 and 2.6 times the measured."}, "notes": ["BoltzTraP2 interpolated the bands from 288 irreducible k-points. The sums over the Fermi surface are at 300 K, without spin–orbit coupling. The plasma frequency is Drude's, unscreened. All electrons are taken to have one mean free path λ, which isn't calculated. Correlations that make electrons heavier are left out.", "The remaining notes are on the crystal's structure and ground state.", "Dy is calculated as trivalent, with its 4f electrons held in the core, so their moment and levels are left out. Its PAW file is pslibrary's, regenerated with an added f projector that was set by agreement with VASP.", "The ground state's values with spin–orbit coupling are our DFT code's without it, plus the changes that VASP finds in r²SCAN, since our DFT code can't add it with our PAW files that hold 4f electrons in the core."], "values": {"plasma_frequency_eV": 4.78, "rms_fermi_velocity_1e5_m_per_s": 5.5, "resistivity_times_mean_free_path_1e-16_ohm_m2": 12.7, "lowest_plasma_frequency_eV": 3.34, "highest_plasma_frequency_eV": 5.36, "resistivity_times_mean_free_path_along_best_axis_1e-16_ohm_m2": 10.2, "resistivity_times_mean_free_path_along_worst_axis_1e-16_ohm_m2": 24.3}, "structure": {"origin_choice": 2, "cell": {"a": 4.274, "c": 10.042}, "sites": [["Dy", "2c", 0.25, 0.25, 0.2485], ["Pt", "2a", 0.75, 0.25, 0], ["Pt", "2c", 0.25, 0.25, 0.6267], ["Ge", "2b", 0.75, 0.25, 0.5], ["Ge", "2c", 0.25, 0.25, 0.8669]], "relaxed_in": "r²SCAN", "starting_structure": "a calculated one from the Open Quantum Materials Database"}, "ground_state": {"method": "r²SCAN", "program": "our DFT code", "energy_above_hull_meV_per_atom": 16, "magnetic_order_without_4f_moments": "none"}, "notes_on_the_results": {"notes": ["The plasma frequency is 5.36 eV in the ab plane and 3.34 along c, with a root mean square of 4.78. On their own k-mesh, these sums have 0.53 states per eV and atom at the Fermi level.", "The resistivity times λ is 10.2 × 10⁻¹⁶ Ω m² in the ab plane and 24.3 along c, with a harmonic mean of 12.7.", "The remaining notes are on the crystal's structure and ground state.", "The crystal lies 16 meV per atom above another structure of this formula, one built by analogy with a form of LaPt₂Ge₂, in space group P2_1/c."]}, "run_times": {"this_property": ["Our DFT code, r²SCAN single point with band energies (10 atoms, 256 k-points, bands at 50 k-points): 21 s on 4 vCPUs (AMD EPYC).", "Our DFT code, r²SCAN single point with band energies, 4 runs (10 atoms, 256 k-points): from 11 s (bands at 126 k-points) to 23 s (bands at 320 k-points) on 16 vCPUs (AMD EPYC), summing to 66 s.", "BoltzTraP2, band interpolation and Boltzmann transport, 3 runs (10 atoms, 6 bands): from 6 s (50 irreducible k-points) to 8 s (288 irreducible k-points) on 4 vCPUs (AMD EPYC), summing to 21 s.", "Together these used 20 vCPU-minutes."]}}